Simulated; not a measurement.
{"formula": "V2O2(OH)3", "space_group": "Cm", "property": "a calculation that gave no result", "of": {"calculation": "a fit to the energies of spin orders", "settings": {"transition": "Néel"}}, "method": {"name": "a fit to the energies of spin orders, for the crystal as relaxed in r²SCAN+U+rVV10 (U = 1 eV on V)", "program": "The DFT code for the ground state"}, "notes": ["The remaining notes are on the crystal's structure and ground state.", "In our tests on oxides, the gap in r²SCAN with a U missed measured ones by 0.5 eV on average, and was about as often too wide as too narrow.", "r²SCAN+U+rVV10 can choose the wrong magnetic order, or give one to a crystal that really has none."], "structure": {"cell": {"a": 12.123, "b": 2.996, "c": 4.757, "beta": 99.38}, "sites": [["V", "2a", 0, 0, 0], ["V", "2a", 0.2746, 0, 0.8092], ["O", "2a", 0.1286, 0, 0.9129], ["O", "2a", 0.437, 0, 0.7314], ["O", "2a", 0.5245, 0, 0.2831], ["O", "2a", 0.7321, 0, 0.5197], ["O", "2a", 0.8333, 0, 0.051], ["H", "2a", 0.4635, 0, 0.5402], ["H", "2a", 0.6049, 0, 0.3817], ["H", "2a", 0.7744, 0, 0.3575]], "relaxed_in": "r²SCAN+U+rVV10 (U = 1 eV on V)", "starting_structure": "a calculated one from the Materials Project"}, "ground_state": {"method": "r²SCAN+U+rVV10", "program": "dft", "energy_above_hull_meV_per_atom": 6, "magnetic_order": "antiferromagnetic"}, "notes_on_the_results": {"notes": ["The calculation in r²SCAN+U+rVV10 (U = 1 eV on V) gave no ordering temperature. The couplings were to be fitted to the energies of collinear orders. 15 runs were made, in cells of up to 20 atoms, of which 6 are left out, for moments that changed their sizes or directions. The k-meshes have 60 to 135 points. That leaves too few to fix the couplings, so there are no values. Spins that turn over or change size with their order don't follow a Heisenberg model."]}, "run_times": {"this_calculation": ["r²SCAN+U+rVV10 single point, 13 runs (20 atoms, 60 k-points, spin-polarised): 7 to 20 s each on 16 vCPUs, summing to 2.9 min.", "r²SCAN+U+rVV10 single point, 2 runs (10 atoms, 135 k-points, spin-polarised): 16 to 34 s each on 4 vCPUs (Intel Xeon).", "Together these used 50 vCPU-minutes."]}}